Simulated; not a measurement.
{"step": "Co(Me-amd)2* + H* → Co(Me-amd)* + HMe-amd*", "abbreviations": {"HMe-amd": "N,N'-dimethylacetamidine, C4H10N2", "Me-amd": "N,N'-dimethylacetamidinate, C4H9N2"}, "face": "CoSi(100)", "about": "Part of a network of reactions for the thermal atomic layer deposition of CoSi on itself. The slab was cut from the crystal at rev-vdW-DF2's lattice (a = 4.419 Å), and is 7.5 Å thick, with its lowest 50% of atoms held and Co and Si outermost. In rev-vdW-DF2 it had the lowest surface energy, by only 1 to 3%, of 29 endings of 6 low-index faces that aren't polar, each in its smallest cell, at chemical potentials midway between those of the film's equilibria with its two neighbouring solids. In rev-vdW-DF2's tests of this slab with Cl, CO and an adatom, a finer k-mesh than the energies' moved an energy of adsorption by up to 0.008 eV (0.5%), a wider cell (where the site was the same) by 0.005 eV (0.3%), and more held layers by 0.01 eV (0.7%), where the percentages are of those energies' mean size. The clean slab has no moment in rev-vdW-DF2, but r²SCAN+rVV10 has a magnetic state that is 20 meV an atom lower, which isn't used.", "method": "Plane-wave PAW DFT in our DFT code. rev-vdW-DF2 made the structures and vibrations, from starts that learned potentials proposed, and r²SCAN+rVV10, optB88-vdW and RPBE are single points on those structures. optB88-vdW is close kin to rev-vdW-DF2, so their agreement shows little, and RPBE has no dispersion, so it binds large fragments too weakly. A star marks what is adsorbed. Each fragment is alone in its cell on a clean face, where a film that grows is crowded and rough. Energies are electronic, with no zero-point energy unless they say so. The slab is Co64Si64, with its lowest 64 atoms held, in a cell of 1.56 nm² by 25 Å, with a dipole correction. Its k-mesh is 2×2 shifted for structures and 2×2 shifted for energies, which are extrapolated from a Gaussian smearing of 0.2 eV. Each energy had a search for lower electronic states. rev-vdW-DF2's also tested for a magnet, and the other methods have spin only where it found one. Wavenumbers are with the slab held still, so by the reduced mass the stretch of a bond to one of its atoms is too low, by up to about half where that atom is much the lighter. Reactants and products are each at their lowest found, and apart, from runs that aren't among those timed here. For a metal complex that any cycle doses, a whole silane, H2, O2, O3 and N2O, that is only among the forms in which it lands from the gas. Atoms count as bonded within 1.22 times the sum of their covalent radii plus 0.1 Å, and hollows of different stacking aren't told apart.", "search": "The learned potential PET-MAD began 32 scans, and refined the lowest. Another learned potential climbed from 32 copies of the lowest tops. A second search began from a low pose of Co(Me-amd)2* that DFT had relaxed. DFT tried 2 of the lowest paths, and a lower one may exist. Moves between sites and conformers are taken to be faster than the step. One calculator jumped between all these structures, which is the likely cause of any warning on its trajectory's energy.", "known_errors": ["Against 15 barriers of small molecules on Ru, Rh, Ir and NiAl, derived from measurements (three are those of functionals that match molecular beams, one of them RPBE), the mean absolute error was 0.41 eV (46% of the mean size) in rev-vdW-DF2, 0.50 (55%) in r²SCAN+rVV10, 0.35 (39%) in optB88-vdW and 0.16 (18%) in RPBE. On average rev-vdW-DF2 put the 7 from the gas 0.56 eV (77%) too low, the 5 splittings on the surface 0.29 eV (31%) too low and the 3 recombinations 0.28 eV (22%) too high. In rev-vdW-DF2, 29 differences between them of over 0.2 eV (0.87 on average) were 58% off, and 86% had the right sign. So rev-vdW-DF2 missed our pass mark (0.2 eV and 25%, with differences under 50% off and 85% right in sign). RPBE met it. Trends between faces are barely tested. No measured case had a halogen, a precursor or a large ligand, or was on Mo or a silicide.", "In all 26 whole reactions that were checked against tabulated enthalpies (of metal halides, carbonyls and RuO₄), all four methods put the way from the gaseous precursor to the film too far uphill, by a mean 1.6 to 1.9 eV a molecule (47% to 57% of the mean size). Their spread doesn't show this error, and how it's shared among the steps is unknown.", "A random 162 steps were searched again on PET-MAD alone, about three times as hard and from another seed. In rev-vdW-DF2 its top was over 0.1 eV lower (about 14% of a typical barrier) in 24, and that much higher in 11. Only 10 of the lower ones were converged saddles that lead to the products, and those were at most 0.5 eV lower.", "As a test of the program alone, VASP made r²SCAN+rVV10 single points on the same structures for 1099 steps of smaller fragments without spin. Its barriers differed from our DFT code's by a mean 0.004 eV (0.6% of their mean size), and by at most 0.03."], "outcome": "The top is a saddle that was converged on DFT's forces, with a negative curvature along its mode. DFT relaxations from its two sides gave the structures before and after it. Those could stop at 0.05 eV/Å, so either may be a shelf and no true minimum.", "top_above_the_reactants_eV": {"rev-vdW-DF2": 1.28, "r²SCAN+rVV10": 1.33, "optB88-vdW": 1.32, "RPBE": 1.24, "range": "0.09 eV, 7% of their mean size (0.05 eV without RPBE)"}, "reaction_energy_eV": {"rev-vdW-DF2": 0.25, "r²SCAN+rVV10": 0.29, "optB88-vdW": 0.34, "RPBE": 0.38, "range": "0.13 eV, 41% of their mean size (0.09 eV without RPBE)", "signs": "agree"}, "rates": {"about": "By transition-state theory, at kT/h over the highest in free energy of the top and the two sides, with no tunnelling, diffusion or count of equivalent paths. Where two fragments meet, a constant is per site, and is to be multiplied by both coverages. The adsorbate's atoms vibrate harmonically on a rigid slab, with imaginary modes and those under 50 cm⁻¹ raised to that, which understates the entropy of what is loosely bound.", "°C": [200, 300, 400], "forward": {"rev-vdW-DF2_zero_point_change_to_the_top_eV": -0.01, "rev-vdW-DF2_prefactor_over_the_top_at_300_°C_per_s": "8.1e+12", "log10_rate_constant_per_s": {"rev-vdW-DF2": [-0.6, 1.8, 3.5], "r²SCAN+rVV10": [-1.1, 1.4, 3.1], "optB88-vdW": [-1.1, 1.4, 3.1], "RPBE": [-0.2, 2.1, 3.7], "range": [0.9, 0.7, 0.6], "range_without_RPBE": [0.5, 0.4, 0.4]}}, "backward": {"rev-vdW-DF2_zero_point_change_to_the_top_eV": -0.15, "rev-vdW-DF2_prefactor_over_the_top_at_300_°C_per_s": "2.3e+13", "log10_rate_constant_per_s": {"rev-vdW-DF2": [3.9, 5.6, 6.8], "r²SCAN+rVV10": [3.8, 5.5, 6.7], "optB88-vdW": [4.4, 6.0, 7.1], "RPBE": [5.6, 7.0, 8.0], "range": [1.8, 1.5, 1.3], "range_without_RPBE": [0.6, 0.5, 0.4]}}}, "in_rev-vdW-DF2": {"apart": {"Co(Me-amd)2*": "Co to 3 Co and 2 Si; N to 1 Co (×2); N to 1 Si", "H*": "H to 1 Co and 1 Si", "Co(Me-amd)*": "Co to 3 Co and 2 Si; N to 1 Co; N to 1 Si", "HMe-amd*": "N to 1 Si; C to 1 Co; N to 1 Co"}, "along_the_path": {"before": {"eV_against_the_top_on_the_structures_mesh": -0.85, "parting_Co1–N6_Å": 2.08, "forming_N6–H32_Å": 2.25, "bonded": "Co to 3 Co and 2 Si; N to 1 Co (×2); N to 1 Si; H to 1 Co and 1 Si"}, "top": {"eV_against_the_top_on_the_structures_mesh": 0.0, "parting_Co1–N6_Å": 2.59, "forming_N6–H32_Å": 1.28, "bonded": "Co to 3 Co and 2 Si; N to 1 Co (×2); N to 1 Si; H to 1 Co"}, "after": {"eV_against_the_top_on_the_structures_mesh": -0.05, "parting_Co1–N6_Å": 2.84, "forming_N6–H32_Å": 1.09, "bonded": "Co to 3 Co and 2 Si; N to 1 Co (×2); N to 1 Si; H to 1 Co"}}, "at_the_top": {"bonds_to_the_slab_Å": {"Co1–Si(s)": [2.16, 2.2], "Co1–Co(s)": [2.44, 2.63, 2.68], "N6–Co(s)": [2.04], "N12–Si(s)": [1.91], "N21–Co(s)": [1.97], "H32–Co(s)": [1.59]}, "own_bonds_Å": {"C2–N6": 1.48, "N6–C7": 1.37, "C7–C8": 1.5, "C7–N12": 1.33, "N12–C13": 1.47, "C17–N21": 1.46, "N21–C22": 1.33, "C22–C23": 1.51, "Co1–N27": 1.88, "C22–N27": 1.35, "N27–C28": 1.46, "N6–H32": 1.28}, "bader_charge_e": -0.88, "bader_charges_e": {"Co1": -0.06, "C2": 0.29, "N6": -1.05, "C7": 0.97, "C8": 0.02, "N12": -1.34, "C13": 0.31, "C17": 0.32, "N21": -1.09, "C22": 1.01, "C23": 0.01, "N27": -1.1, "C28": 0.33}, "work_function_eV": {"clean": 4.79, "with_it": 3.17}, "d_band_centre_of_the_bonded_atoms_when_clean_eV": -1.15, "moment_of_the_cell_μB": 1.41, "largest_move_of_a_slab_atom_Å": 0.29, "wavenumbers_cm-1": "737i 46 67 79 90 97 106 114 120 139 142 156 172 182 198 202 217 227 232 244 253 255 263 293 330 341 366 388 412 413 506 530 556 571 604 639 793 816 820 949 964 1001 1001 1019 1022 1069 1080 1085 1100 1104 1115 1132 1135 1141 1145 1335 1349 1357 1364 1376 1377 1400 1404 1411 1413 1424 1425 1432 1434 1440 1446 1448 1450 1455 1458 1487 1506 1683 2857 2886 2914 2927 2939 2940 2943 2951 2970 2978 2997 2999 3008 3010 3028 3035 3059 3067", "structure_Å": "Co1 0.00 0.00 1.09; C2 0.38 -2.53 2.94; H3 0.19 -3.36 3.65; H4 0.71 -1.63 3.47; H5 1.17 -2.84 2.25; N6 -0.82 -2.23 2.12; C7 -1.99 -1.90 2.75; C8 -2.03 -1.84 4.25; H9 -1.07 -1.55 4.67; H10 -2.28 -2.84 4.66; H11 -2.79 -1.14 4.60; N12 -3.07 -1.65 2.02; C13 -4.36 -1.48 2.69; H14 -4.51 -2.25 3.46; H15 -4.45 -0.48 3.14; H16 -5.15 -1.59 1.94; C17 4.07 1.19 2.57; H18 4.42 2.22 2.39; H19 4.19 0.96 3.65; H20 4.73 0.52 2.01; N21 2.70 0.98 2.11; C22 1.72 1.24 2.98; C23 2.01 1.99 4.26; H24 1.11 2.45 4.67; H25 2.41 1.31 5.04; H26 2.76 2.77 4.09; N27 0.47 0.82 2.71; C28 -0.66 1.35 3.46; H29 -0.65 1.04 4.52; H30 -1.59 0.96 3.01; H31 -0.73 2.45 3.41; H32 -0.96 -3.27 1.39; Co(s) -1.45 0.07 -0.87; Si(s) 0.80 -0.87 -0.77; Si(s) 0.14 1.88 0.03; Co(s) 2.39 0.64 0.20; Co(s) -0.76 -2.37 0.09; Si(s) -2.95 -1.39 0.13"}}, "notes": ["Whatever has over nine atoms other than H is in a wider cell than the rest. Each energy is taken against its own cell's clean slab."], "doubts": ["Some of these results are doubtful; see the notes after them."], "notes_on_the_results": {"doubts": ["Co(Me-amd)2* has a moment, but r²SCAN+rVV10 would make the whole slab a magnet. So that method ran without spin, and its energy includes rev-vdW-DF2's change with spin, of -0.06 eV.", "Co(Me-amd)* has a moment, but r²SCAN+rVV10 would make the whole slab a magnet. So that method ran without spin, and its energy includes rev-vdW-DF2's change with spin, of -0.04 eV.", "The top has a moment, but r²SCAN+rVV10 would make the whole slab a magnet. So that method ran without spin, and its energy includes rev-vdW-DF2's change with spin, of -0.04 eV."]}, "run_times": ["a search for a fragment's poses with the learned potential PET-MAD (159 atoms): 3,220 s on 16 vCPUs (AMD EPYC).", "a search for a step's saddles with the learned potential PET-MAD, 2 runs (160 atoms): 3,576 to 4,425 s each on 16 vCPUs (AMD EPYC, Intel Xeon).", "rev-vdW-DF2 search for a saddle and its ends in our DFT code, with the learned potential PET-MAD choosing the steps, 2 runs (160 atoms): 2,874 to 10,117 s each on 16 vCPUs (AMD EPYC, Intel Xeon).", "rev-vdW-DF2 relaxation of a slab in our DFT code (128 atoms): 64 s on 16 vCPUs (AMD EPYC).", "rev-vdW-DF2 single point on a slab in our DFT code, with a search for lower electronic states, 4 runs (128 to 160 atoms): 55 to 1,913 s each on 16 vCPUs (AMD EPYC).", "r²SCAN+rVV10 single point on a slab in our DFT code, with a search for lower electronic states, 2 runs (128 to 160 atoms): 196 to 402 s each on 16 vCPUs (AMD EPYC, Intel Xeon).", "optB88-vdW single point on a slab in our DFT code, with a search for lower electronic states, 2 runs (128 to 160 atoms): 63 to 1,115 s each on 16 vCPUs (AMD EPYC).", "RPBE single point on a slab in our DFT code, with a search for lower electronic states, 2 runs (128 to 160 atoms): 44 to 528 s each on 16 vCPUs (AMD EPYC).", "searches for saddles and their ends with a learned potential, and not DFT (160 atoms): 41 s on one shared H100.", "rev-vdW-DF2 force constants of an adsorbate by finite differences in our DFT code, 6 runs (160 atoms): 1,795 to 2,770 s each on 16 vCPUs (AMD EPYC)."]}